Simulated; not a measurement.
{"material": "Fddd TiSi₂(001) on I4/mmm ZrAl₃(001)", "family": "joints between two conductors", "design": {"substrate": "ZrAl3", "film": "TiSi2", "fit": 1}, "method": "One abrupt interface between two stoichiometric slabs in vacuum, at 0 K, with the film strained to the substrate. Indices are on the axes of each space group's standard setting. Each crystal was relaxed beforehand in r²SCAN+rVV10 in VASP. The learned potential PET-MAD ranked its faces and endings, and with D3 chose the arrangement, and but for magnetic metals and some other magnets set the film's thinning and inner displacements and each slab's far face, which DFT holds as they are. r²SCAN+rVV10 in our DFT code (PAW, 480 eV, dipole correction) relaxed up to 6 Å on each side of the interface, and the same atoms of each slab alone, for up to three pairs of endings. The values are those of the pair with the highest work of separation less the cost of its two cuts, which is the potential's less what the bare slabs gain in DFT.", "check_against_measurements": {"summary": "The works were compared with published values for 30 pairs. The 6 pairs of solid elements, whose values rest on estimated surface energies, were 0.27 J/m² off (root mean square), but the 24 of a metal on a carbide, nitride or boride, mostly measured as liquid drops and then raised by 28% (the median by which the solid metals' calculated surface energies exceed their liquids' measured surface tensions), were 1.3 J/m² too high on average, and their differences hardly beat predicting none (1.15 against 1.26 J/m²). The work functions of 41 faces, nearly all of elements, were 0.31 eV off, and 0.11 eV too low on average. Works between other compounds, and the distance, are unchecked. About a fifth of the library was added after this comparison: most of its magnets, ordered alloys and semimetals, every crystal of over 24 atoms, and those with Pr, Nd or a noble gas.", "properties": {"work of separation": {"bar": "missed, with an error in a change of 1.18 J/m², against a bar of 0.45 and 1.44 for predicting no change", "least_change_taken_as_resolved": "1.45 J/m²"}, "contact potential": {"bar": "missed, with an error in a change of 0.41 eV, against a bar of 0.30 and 0.82 for predicting no change", "least_change_taken_as_resolved": "0.45 eV"}}}, "warnings": ["Nothing tests how far the two crystals would react in time, or whether this interface could be grown. Other faces, endings or oxygen contents can give very different values."], "substrate": {"formula": "ZrAl3", "space_group": "I4/mmm", "lattice_lengths_A": [3.994, 3.994, 17.179], "face": "(001)", "cells_in_the_ending": 1, "outer_planes_before_relaxing": "ZrAl, Al₂ at 2.2 Å", "on_the_relaxed_bare_face": "each element's outermost atom lies at a depth of 0.0 Å for Al and 0.2 Å for Zr", "bare_work_function_eV": 4.25}, "film": {"formula": "TiSi2", "space_group": "Fddd", "lattice_lengths_A": [4.777, 8.226, 8.508], "face": "(001)", "cells_in_the_ending": 1, "outer_planes_before_relaxing": "TiSi₂, TiSi₂ at 2.1 Å", "on_the_relaxed_bare_face": "each element's outermost atom lies at a depth of 0.0 Å for Ti and 0.0 Å for Si", "note": "The lattice lengths are the unstrained crystal's, and the bare levels the strained film's.", "bare_work_function_eV": 3.79}, "fit": "5 cells of TiSi₂(001) on 6 of ZrAl₃(001), with [010] along [010], in 95.7 Å² and 186 atoms; the film is strained by +0.3% and −2.9% in the plane and +0.7% along its normal", "values": {"work_of_separation_J_per_m2": 3.03, "shortest_distance_across_A": 2.59, "contact_potential_eV": -0.46}, "standard_errors": {}, "definitions": {"work_of_separation_J_per_m2": "The energy to part the interface into two relaxed slabs, with the film still strained.", "shortest_distance_across_A": "The shortest distance between an atom of the substrate and one of the film.", "contact_potential_eV": "The film's work function less the substrate's, on the bare faces that join."}, "search": ["the learned potential PET-MAD, with D3's dispersion, relaxed 32 placings of 2 pairs of endings, and has a work of separation of 3.21 J/m² for this one", "ZrAl₃ ends, before relaxing and in one cell of its face, in ZrAl, Al₂ at 2.2 Å", "TiSi₂ ends, before relaxing and in one cell of its face, in TiSi₂, TiSi₂ at 2.1 Å"], "other_endings": ["in the same DFT with ZrAl₃ ending in Al₂, ZrAl at 2.2 Å, which ranks 0.36 J/m² behind: contact potential −0.44 eV and work of separation 2.63 J/m², with a bare work function of 4.23 eV for ZrAl₃ and Si–Al nearest across (its joined cell's furthest atom, of Al, moved 0.34 Å)"], "bonding": "shortest distance across 2.59 Å (Si–Al, the film's atom first); contacts within 1.17 times their covalent radii and 0.7 Å of both atoms' shortest: Si–Al 4.2 per nm² at 2.59–2.60 Å, Si–Zr 12.5 per nm² at 2.61–3.20 Å, Ti–Al 6.3 per nm² at 2.66–3.04 Å, Ti–Zr 6.3 per nm² at 3.12–3.23 Å", "structure": {"cell_A": [[-7.988, 0.0, 0.0], [-3.994, -11.982, 0.0], [0.0, 0.0, 40.96]], "symbols": "Al Al Al Zr Al Al Zr Al Al Al Al Zr Al Al Zr Al Al Al Al Zr Al Al Zr Al Al Al Al Zr Al Al Zr Al Al Al Al Zr Al Al Zr Al Al Al Al Zr Al Al Zr Al Al Al Al Zr Al Al Zr Al Al Al Al Zr Al Al Zr Al Al Al Al Zr Al Al Zr Al Al Al Al Zr Al Al Zr Al Al Al Al Zr Al Al Zr Al Al Al Al Zr Al Al Zr Al Ti Si Si Ti Si Si Ti Si Si Ti Si Si Ti Si Si Ti Si Si Ti Si Si Ti Si Si Ti Si Si Ti Si Si Ti Si Si Ti Si Si Ti Si Si Ti Si Si Ti Si Si Ti Si Si Ti Si Si Ti Si Si Ti Si Si Ti Si Si Ti Si Si Ti Si Si Ti Si Si Ti Si Si Ti Si Si Ti Si Si Ti Si Si Ti Si Si Ti Si Si Ti Si Si", "substrate_atoms": 96, "positions_from_the_learned_potential_A": [[-5.99, -3.99, 6.55], [-4.0, -5.99, 6.55], [-7.99, -7.99, 8.65], [-5.99, -5.99, 8.75], [-4.0, -5.99, 10.78], [-5.99, -3.99, 10.78], [-5.99, -5.99, 12.8], [-3.99, -3.99, 12.91], [-3.99, -5.99, 15.05], [-5.99, -3.99, 15.05], [-5.99, -6.0, 17.13], [-4.0, -3.99, 17.28], [-6.0, -8.0, 19.33], [-7.95, -5.96, 19.3], [-7.97, -7.88, 21.41], [-6.01, -5.91, 21.49], [-5.99, -0.0, 6.55], [-4.0, -2.0, 6.55], [-7.99, -3.99, 8.65], [-5.99, -2.0, 8.75], [-4.0, -2.0, 10.78], [-5.99, -0.0, 10.78], [-5.99, -2.0, 12.8], [-3.99, -0.0, 12.91], [-3.99, -2.0, 15.05], [-5.99, -0.0, 15.05], [-5.99, -1.99, 17.13], [-7.99, -11.97, 17.32], [-5.99, -3.99, 19.35], [-7.95, -2.02, 19.29], [-8.04, -3.95, 21.44], [-5.97, -2.07, 21.49], [-2.0, -3.99, 6.55], [-7.99, -5.99, 6.55], [-4.0, -7.99, 8.65], [-2.0, -5.99, 8.75], [-7.99, -5.99, 10.78], [-2.0, -3.99, 10.78], [-2.0, -5.99, 12.8], [-7.99, -3.99, 12.91], [-7.99, -5.99, 15.05], [-2.0, -3.99, 15.05], [-9.98, -5.99, 17.15], [-7.98, -3.99, 17.28], [-9.97, -8.01, 19.32], [-4.03, -5.96, 19.29], [-4.02, -7.9, 21.33], [-9.97, -5.98, 21.08], [-2.0, -0.0, 6.55], [-7.99, -2.0, 6.55], [-4.0, -3.99, 8.65], [-2.0, -2.0, 8.75], [-7.99, -2.0, 10.78], [-2.0, -0.0, 10.78], [-2.0, -2.0, 12.8], [-0.0, -0.0, 12.91], [-7.99, -2.0, 15.05], [-2.0, -0.0, 15.05], [-2.0, -1.99, 17.15], [-11.98, -11.97, 17.32], [-2.0, -3.99, 19.28], [-4.03, -2.03, 19.3], [-3.94, -4.03, 21.45], [-2.01, -2.0, 21.08], [-5.99, -7.99, 6.55], [-4.0, -9.99, 6.55], [-4.0, -0.0, 8.65], [-5.99, -9.99, 8.75], [-4.0, -9.99, 10.78], [-5.99, -7.99, 10.78], [-5.99, -9.98, 12.8], [-3.99, -7.99, 12.91], [-3.99, -9.98, 15.05], [-5.99, -7.99, 15.05], [-5.99, -9.98, 17.15], [-4.0, -7.99, 17.32], [-6.0, -11.96, 19.32], [-7.99, -9.98, 19.39], [-4.01, -0.11, 21.41], [-6.0, -10.03, 21.45], [-9.99, -7.99, 6.55], [-7.99, -9.99, 6.55], [-0.01, -0.0, 8.65], [-9.99, -9.99, 8.75], [-7.99, -9.99, 10.78], [-9.99, -7.99, 10.78], [-9.98, -9.98, 12.8], [-7.99, -7.99, 12.91], [-7.99, -9.98, 15.05], [-9.98, -7.99, 15.05], [-9.98, -9.98, 17.15], [-7.98, -7.99, 17.32], [-9.97, -11.98, 19.33], [-4.0, -9.98, 19.37], [-7.96, -0.08, 21.33], [-9.97, -9.94, 21.44], [-3.99, -2.8, 34.41], [-2.72, -0.32, 34.37], [-5.27, -0.48, 34.37], [-2.0, -1.6, 32.28], [-7.3, -11.17, 32.26], [-4.68, -1.61, 32.26], [-3.99, -0.4, 30.14], [-6.69, -0.39, 30.14], [-1.29, -0.41, 30.14], [-5.98, -1.6, 28.03], [-3.27, -1.59, 28.04], [-8.69, -11.19, 28.02], [-4.01, -2.77, 25.96], [-2.69, -0.4, 25.86], [-5.28, -0.41, 25.9], [-10.01, -11.27, 23.81], [-7.25, -11.12, 23.79], [-4.68, -1.65, 23.72], [-7.98, -5.19, 34.41], [-6.71, -2.72, 34.37], [-1.28, -2.88, 34.37], [-5.99, -3.99, 32.28], [-7.3, -1.58, 32.26], [-8.68, -4.01, 32.26], [-7.98, -2.8, 30.14], [-2.69, -2.79, 30.14], [-5.28, -2.81, 30.14], [-1.99, -4.0, 28.04], [-7.28, -3.99, 28.03], [-0.69, -1.59, 28.04], [-7.97, -5.22, 25.96], [-6.71, -2.81, 25.91], [-1.33, -2.75, 25.95], [-2.0, -1.63, 23.72], [-7.34, -1.68, 23.67], [-8.68, -3.97, 23.99], [-7.98, -9.98, 34.41], [-6.71, -7.51, 34.37], [-9.26, -7.67, 34.37], [-5.99, -8.79, 32.28], [-7.3, -6.38, 32.26], [-8.68, -8.8, 32.26], [-7.98, -7.59, 30.14], [-2.69, -7.58, 30.14], [-5.28, -7.6, 30.14], [-9.98, -8.79, 28.02], [-7.27, -8.79, 28.02], [-8.7, -6.4, 28.04], [-7.99, -9.99, 25.92], [-6.7, -7.57, 25.9], [-9.29, -7.59, 25.86], [-9.98, -6.36, 23.72], [-7.3, -6.34, 23.73], [-8.73, -8.85, 23.79], [-3.99, -7.59, 34.41], [-2.72, -5.11, 34.37], [-5.27, -5.27, 34.37], [-9.98, -6.39, 32.28], [-3.3, -3.98, 32.26], [-4.68, -6.41, 32.26], [-3.99, -5.2, 30.14], [-6.69, -5.19, 30.14], [-9.28, -5.2, 30.14], [-5.99, -6.4, 28.03], [-3.3, -6.41, 28.05], [-4.69, -4.01, 28.03], [-4.0, -7.57, 25.92], [-2.66, -5.24, 25.95], [-5.27, -5.18, 25.91], [-5.99, -4.0, 23.78], [-3.3, -4.02, 24.0], [-4.64, -6.31, 23.67], [-7.98, -0.4, 34.41], [-10.7, -9.9, 34.37], [-5.27, -10.06, 34.37], [-9.98, -11.18, 32.28], [-3.3, -8.77, 32.26], [-4.68, -11.2, 32.26], [-3.99, -9.99, 30.14], [-6.69, -9.98, 30.14], [-9.28, -10.0, 30.14], [-5.99, -11.19, 28.02], [-11.27, -11.18, 28.03], [-4.69, -8.79, 28.03], [-7.98, -0.42, 25.92], [-10.7, -10.01, 25.91], [-5.28, -9.97, 25.92], [-5.96, -8.7, 23.81], [-3.3, -8.86, 23.79], [-4.68, -11.1, 23.78]], "relaxed_positions_A": [[-5.99, -3.99, 6.55], [-4.0, -5.99, 6.55], [-7.99, -7.99, 8.65], [-5.99, -5.99, 8.75], [-4.0, -5.99, 10.78], [-5.99, -3.99, 10.78], [-5.99, -5.99, 12.8], [-3.99, -3.99, 12.91], [-3.99, -5.99, 15.05], [-5.99, -3.99, 15.05], [-5.99, -5.99, 17.17], [-4.0, -3.99, 17.27], [-6.0, -7.99, 19.35], [-7.96, -5.97, 19.32], [-7.97, -7.91, 21.47], [-6.01, -5.94, 21.52], [-5.99, -0.0, 6.55], [-4.0, -2.0, 6.55], [-7.99, -3.99, 8.65], [-5.99, -2.0, 8.75], [-4.0, -2.0, 10.78], [-5.99, -0.0, 10.78], [-5.99, -2.0, 12.8], [-3.99, 0.0, 12.91], [-3.99, -2.0, 15.05], [-5.99, 0.0, 15.05], [-5.99, -2.0, 17.17], [-7.99, -11.98, 17.3], [-5.99, -3.99, 19.36], [-7.97, -2.02, 19.31], [-8.02, -3.94, 21.5], [-5.97, -2.05, 21.52], [-2.0, -3.99, 6.55], [-7.99, -5.99, 6.55], [-4.0, -7.99, 8.65], [-2.0, -5.99, 8.75], [-7.99, -5.99, 10.78], [-2.0, -3.99, 10.78], [-2.0, -5.99, 12.8], [-7.99, -3.99, 12.91], [-7.99, -5.99, 15.05], [-2.0, -3.99, 15.05], [-9.98, -5.99, 17.18], [-7.98, -3.99, 17.27], [-9.97, -8.01, 19.34], [-4.01, -5.96, 19.31], [-4.01, -7.9, 21.38], [-9.96, -5.99, 21.13], [-2.0, -0.0, 6.55], [-7.99, -2.0, 6.55], [-4.0, -3.99, 8.65], [-2.0, -2.0, 8.75], [-7.99, -2.0, 10.78], [-2.0, -0.0, 10.78], [-2.0, -2.0, 12.8], [0.0, 0.0, 12.91], [-7.99, -2.0, 15.05], [-2.0, 0.0, 15.05], [-2.0, -2.0, 17.18], [-11.98, -11.98, 17.31], [-2.0, -3.99, 19.3], [-4.02, -2.02, 19.32], [-3.96, -4.05, 21.5], [-2.02, -2.0, 21.13], [-5.99, -7.99, 6.55], [-4.0, -9.99, 6.55], [-4.0, 0.0, 8.65], [-5.99, -9.99, 8.75], [-4.0, -9.99, 10.78], [-5.99, -7.99, 10.78], [-5.99, -9.98, 12.8], [-3.99, -7.99, 12.91], [-3.99, -9.98, 15.05], [-5.99, -7.99, 15.05], [-5.99, -9.98, 17.17], [-4.0, -7.99, 17.31], [-6.01, -11.96, 19.34], [-7.99, -9.98, 19.38], [-4.01, -0.08, 21.47], [-5.99, -10.02, 21.43], [-9.99, -7.99, 6.55], [-7.99, -9.99, 6.55], [-0.01, 0.0, 8.65], [-9.99, -9.99, 8.75], [-7.99, -9.99, 10.78], [-9.99, -7.99, 10.78], [-9.98, -9.98, 12.8], [-7.99, -7.99, 12.91], [-7.99, -9.98, 15.05], [-9.98, -7.99, 15.05], [-9.98, -9.99, 17.17], [-7.98, -7.99, 17.3], [-9.97, -11.98, 19.35], [-3.99, -9.99, 19.37], [-7.97, -0.08, 21.38], [-9.99, -9.95, 21.43], [-3.99, -2.79, 34.5], [-2.72, -0.32, 34.45], [-5.27, -0.48, 34.45], [-2.0, -1.6, 32.36], [-7.3, -11.17, 32.34], [-4.69, -1.61, 32.35], [-3.99, -0.4, 30.23], [-6.69, -0.39, 30.23], [-1.29, -0.41, 30.23], [-5.99, -1.6, 28.1], [-3.29, -1.59, 28.11], [-8.69, -11.19, 28.09], [-4.02, -2.76, 26.01], [-2.7, -0.39, 25.92], [-5.28, -0.41, 25.93], [-10.01, -11.25, 23.82], [-7.24, -11.12, 23.83], [-4.64, -1.67, 23.72], [-7.99, -5.19, 34.5], [-6.71, -2.71, 34.45], [-1.28, -2.87, 34.45], [-5.99, -3.99, 32.36], [-7.3, -1.58, 32.34], [-8.68, -4.01, 32.35], [-7.99, -2.8, 30.23], [-2.7, -2.79, 30.23], [-5.29, -2.8, 30.23], [-2.0, -3.99, 28.12], [-7.29, -3.99, 28.1], [-0.69, -1.58, 28.11], [-7.96, -5.23, 26.01], [-6.7, -2.8, 25.97], [-1.33, -2.77, 26.0], [-2.0, -1.64, 23.77], [-7.37, -1.68, 23.67], [-8.69, -3.99, 24.02], [-7.99, -9.98, 34.5], [-6.71, -7.51, 34.45], [-9.27, -7.67, 34.45], [-5.99, -8.78, 32.36], [-7.3, -6.37, 32.34], [-8.68, -8.8, 32.35], [-7.99, -7.59, 30.23], [-2.7, -7.58, 30.23], [-5.29, -7.6, 30.23], [-9.98, -8.79, 28.09], [-7.29, -8.79, 28.09], [-8.69, -6.4, 28.11], [-7.99, -9.99, 25.97], [-6.7, -7.57, 25.93], [-9.28, -7.6, 25.92], [-9.98, -6.35, 23.77], [-7.34, -6.32, 23.72], [-8.73, -8.85, 23.83], [-3.99, -7.59, 34.5], [-2.72, -5.11, 34.45], [-5.27, -5.27, 34.45], [-9.99, -6.39, 32.36], [-3.31, -3.98, 32.34], [-4.69, -6.4, 32.35], [-3.99, -5.19, 30.23], [-6.69, -5.18, 30.23], [-9.28, -5.2, 30.23], [-5.99, -6.39, 28.1], [-3.3, -6.41, 28.11], [-4.69, -4.0, 28.1], [-4.0, -7.57, 25.96], [-2.66, -5.22, 26.0], [-5.28, -5.19, 25.97], [-5.99, -3.99, 23.86], [-3.29, -4.0, 24.02], [-4.61, -6.31, 23.67], [-7.99, -0.4, 34.5], [-10.71, -9.9, 34.45], [-5.27, -10.06, 34.45], [-9.99, -11.18, 32.36], [-3.31, -8.77, 32.34], [-4.69, -11.2, 32.35], [-3.99, -9.99, 30.23], [-6.69, -9.98, 30.23], [-9.28, -9.99, 30.23], [-5.99, -11.19, 28.09], [-11.28, -11.18, 28.09], [-4.69, -8.79, 28.09], [-7.98, -0.42, 25.96], [-10.69, -9.99, 25.96], [-5.29, -9.98, 25.96], [-5.97, -8.72, 23.82], [-3.32, -8.86, 23.81], [-4.67, -11.11, 23.81]], "largest_force_eV_per_A": 0.022}, "run_times": ["structure search with the learned potential PET-MAD and D3 (186 atoms): 219 s on 16 vCPUs (Intel Xeon).", "r²SCAN+rVV10 relaxation of a slab in our DFT code, 5 runs (90 to 186 atoms): 46 to 590 s each on 16 vCPUs (AMD EPYC, Intel Xeon).", "r²SCAN+rVV10 single point of a slab in our DFT code, 5 runs (90 to 186 atoms): 42 to 367 s each on 16 vCPUs (AMD EPYC, Intel Xeon)."]}